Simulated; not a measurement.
{"formula": "Be4H7Br", "space_group": "Pmn2_1", "property": "spin–orbit splittings at the band edges", "method": {"name": "r²SCAN with spin–orbit coupling", "program": "dft", "known_error": "In our tests on 11 semiconductors with no atom heavier than tellurium, r²SCAN's split-off energies were typically 5% under the measured ones (in Carrier and Wei, arXiv:cond-mat/0403409), while its gaps are usually too narrow, and its spin splittings have had only one test against measurement (Sakano et al., arXiv:1205.3005)."}, "notes": ["The bands, and so the gap, were made self-consistent with spin–orbit coupling, with no atom moved.", "Coordinates of k are in the reciprocal axes of the conventional cell.", "The remaining notes are on the crystal's structure and ground state.", "The gap in r²SCAN is typically 20 to 30% too narrow, by our tests."], "values": {"r²SCAN_gap_without_the_coupling_eV": 5.77, "r²SCAN_gap_with_the_coupling_eV": 5.72, "valence_top_at": "near k = (0.33, 0.5, 0.17)", "conduction_bottom_at": "zone-boundary point k = (0.5, 0.5, 0.5)", "valence_spin_splitting_meV": 43, "conduction_spin_splitting_meV": 0, "conduction_spin_splitting_coefficient_α_eV_Å": "under 0.05"}, "structure": {"cell": {"a": 11.958, "b": 4.741, "c": 4.32}, "sites": [["Be", "4b", 0.0947, 0.0033, 0], ["Be", "4b", 0.2472, 0.6672, 0.2873], ["H", "2a", 0, 0.8667, 0.8456], ["H", "4b", 0.1464, 0.8043, 0.1999], ["H", "4b", 0.1656, 0.1259, 0.7728], ["H", "4b", 0.2224, 0.5695, 0.596], ["Br", "2a", 0, 0.3029, 0.2754]], "relaxed_in": "r²SCAN", "starting_structure": "a calculated one from the Alexandria database"}, "ground_state": {"method": "r²SCAN", "program": "dft", "energy_above_hull_meV_per_atom": 37, "magnetic_order": "none"}, "notes_on_the_results": {"notes": ["Without the coupling, neither edge is a threefold level that lies clear of the other bands, so no split-off energy is given.", "Spins at the valence edge: the band's two branches lie 43 meV apart, with their spins along [0 1 0]. The edge is a valley away from the k-points at which time reversal makes them meet, so it has no linear coefficient. Of such points the band comes nearest to the edge at the zone-boundary point k = (0.5, 0.5, 0), 31 meV lower, near which its branches part by 2αk, with α of 0.30 eV Å along [1 0 0] and next to nothing across it.", "Spins at the conduction edge: the band's two branches lie within 1 meV of each other. Near the zone-boundary point k = (0.5, 0.5, 0.5) they have no splitting that is linear in k, or one with a coefficient under 0.05 eV Å."]}, "run_times": {"this_property": ["r²SCAN+SOC single point with band energies (24 atoms, 40 k-points, with a search for the band edges over many further k-points): 30 s on 16 vCPUs (Intel Xeon)."]}}